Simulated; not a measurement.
{"formula": "LiLa4CuO8", "space_group": "Cmmm", "property": "surface energy and band edges", "of": {"face": "(0 1 0)", "termination": "O, with O at 0.09 Å and 2 La at 0.62 Å beneath it as cut"}, "method": {"name": "r²SCAN on a slab, with HSE06 for the band edges that are marked so", "program": "dft", "known_error": "In our tests on ten faces, ionisation energies were on average 0.4 eV off in HSE06 and 0.8 in r²SCAN, and up to 1.1 and 1.7 too low (MgO), and seven faces' affinities 0.3 and 0.4 eV off on average, and up to 0.9 and 1.2; the surface energy is untested."}, "notes": ["The cut breaks 14.4 La–O (2.34 to 2.41 Å) bonds per nm², for the two new faces together.", "The slab is bare and stoichiometric. A learned potential (PET-OMat) chose its cut and starting positions, from which r²SCAN relaxed it, with its middle held. A reconstruction may have been missed.", "The remaining notes are on the crystal's structure and ground state.", "In our tests on oxides and fluorides of Cu or Ag that is beyond divalent, the gap in r²SCAN was typically 45 to 65% narrower than HSE06's, which may itself be too wide."], "caution": "The crystal's structure or ground state is in some doubt; see the notes after the results.", "structure": {"cell": {"a": 5.267, "b": 13.195, "c": 5.259}, "sites": [["Li", "2a", 0, 0, 0], ["La", "4i", 0, 0.3609, 0], ["La", "4j", 0, 0.1377, 0.5], ["Cu", "2c", 0.5, 0, 0.5], ["O", "4i", 0, 0.1785, 0], ["O", "4j", 0, 0.3149, 0.5], ["O", "8o", 0.2578, 0, 0.2561]], "relaxed_in": "r²SCAN", "starting_structure": "a measured one from the Crystallography Open Database", "slab": {"atoms": 42, "thickness_A": 19.8, "surface_cell": {"a": 5.26, "b": 5.27, "gamma": 90.0}}}, "values": {"surface_energy_J_per_m2": 1.14, "ionisation_energy_eV": 4.87, "electron_affinity_eV": 3.73, "ionisation_energy_hse06_eV": 5.79, "electron_affinity_hse06_eV": 3.15, "gap_at_face_eV": 1.14, "tensile_surface_stress_averaged_over_directions_N_per_m": 2.5, "outer_atoms_move_out_from_slab_middle_A": {"O": 0.0}}, "ground_state": {"method": "r²SCAN", "program": "dft", "energy_above_hull_meV_per_atom": 0, "magnetic_order": "none"}, "notes_on_the_results": {"notes": ["The remaining notes are on the crystal's structure and ground state.", "Learned potentials relaxed some other structures of this formula and put them higher, and DFT didn't calculate them, so one may still be lower."]}, "run_times": {"this_property": ["The learned potential PET-OMat, first guess at the structure, which DFT may not use (14 atoms): 10 s on 4 vCPUs (AMD EPYC).", "The learned potential PET-OMat, screening and relaxations of candidate slabs, 4 runs: from 93 s (at most 128 atoms, 1 face) to 9.6 min (at most 128 atoms, 13 faces) on 16 vCPUs (AMD EPYC), summing to 16 min.", "r²SCAN relaxation in a fixed cell, 8 runs (cell with vacuum): from 29 s (28 atoms, 16 k-points, 7 steps) to 1.7 min (140 atoms, 6 k-points, 6 steps) on 16 vCPUs (AMD EPYC), summing to 6.9 min.", "r²SCAN single point, 14 runs: from 15 s (56 atoms, 4 k-points, cell with vacuum) to 3.7 min (70 atoms, 88 k-points, cell with vacuum) on 16 vCPUs (AMD EPYC), summing to 11 min.", "r²SCAN single point, 5 runs: from 10 s (14 atoms, 4×4×4 k-mesh) to 33 s (28 atoms, 9 k-points, cell with vacuum) on 4 vCPUs, summing to 83 s.", "r²SCAN single point with band energies, 4 runs (cell with vacuum): from 61 s (42 atoms, 16 k-points, bands at 38 k-points) to 2.8 min (140 atoms, 6 k-points, bands at 14 k-points) on 16 vCPUs (AMD EPYC), summing to 6.6 min.", "r²SCAN single point with band energies, 2 runs (14 atoms, bands at 1 k-point): 9 s (36 k-points) and 12 s (90 k-points) on 4 vCPUs (AMD EPYC).", "HSE06 single point with band energies (14 atoms, 90 k-points, bands at 3 k-points): 20 s on 16 vCPUs (AMD EPYC).", "HSE06 single point, 4 runs (cell with vacuum): from 43 s (28 atoms, 9 k-points) to 2.8 min (84 atoms, 4 k-points) on 16 vCPUs (AMD EPYC), summing to 6.5 min.", "Together these used 13 vCPU-hours.", "These runs were for 5 cuts of its faces together."]}}